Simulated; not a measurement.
{"formula": "KUO3", "space_group": "Pm-3m", "property": "vacancy", "of": {"defect": "O vacancy", "charge": 0}, "method": {"name": "r²SCAN+U (U = 1 eV on uranium) supercell, relaxed in a fixed cell", "program": "dft"}, "notes": ["It is in an antiferromagnetic supercell of 60 atoms that repeats every 10.6 Å.", "With a U, the energy of elemental O has a shift that is fitted to measured formation enthalpies.", "In the compound the chemical potential of O is at most its element's, and wherever it is lower, the vacancy costs less by as much.", "Only the neutral defect was calculated, though in a crystal with a gap a charged one may cost less.", "The values leave out spin–orbit coupling.", "The remaining notes are on the crystal's structure and ground state.", "The ground state's moments on uranium are the spins alone, without the orbital moments that spin–orbit coupling brings. The real moments on uranium, and their order, may be quite different, or they may vanish.", "In our tests on UO₂, CeO₂ and CeF₃, the gap in r²SCAN+U was about 1 to 3 eV too narrow (against the measured gaps in Chen and Kaltsoyannis, J. Phys. Chem. C 126, 11426, 2022; Lukens et al., Chemical Science, 2023; and Itoh et al., Journal of Luminescence, 2009).", "With spin–orbit coupling a gap in r²SCAN+U is usually too narrow, so it needn't be nearer the real one than the gap without.", "r²SCAN+U can choose the wrong magnetic order, or give one to a crystal that really has none."], "values": {"formation_energy_with_its_atom_put_in_its_element_eV": 5.29, "element_as": "O₂'s fitted energy", "change_of_net_moment_muB": 0.0}, "structure": {"cell": {"a": 4.308}, "sites": [["K", "1a", 0, 0, 0], ["U", "1b", 0.5, 0.5, 0.5], ["O", "3c", 0, 0.5, 0.5]], "relaxed_in": "r²SCAN+U (U = 1 eV on uranium)", "starting_structure": "a calculated one from the Materials Project"}, "ground_state": {"method": "r²SCAN+U", "program": "dft", "energy_above_hull_meV_per_atom": 0, "magnetic_order": "antiferromagnetic"}, "notes_on_the_results": {"notes": ["Relaxing moves the nearest atoms: 2 U by 0.06 Å outwards.", "The crystal's gap in r²SCAN+U is 2.45 eV, and the vacancy leaves 2.0 electrons in it, about 0.6 eV above the valence band, and 2.0 electrons in it, about 1.1 eV above the valence band.", "Taken as a simple anion's, the vacancy frees two electrons. A U can hold them on single atoms, so relaxations were started with them on chosen atoms, and with none chosen. In the lowest, they go mainly to 2 uranium at 2.2 Å from the empty site. The moment within those atoms' spheres is 1.4 μB, against 0.9 in the crystal. Every start ended in that state. Other placements may be lower.", "A learned potential (PET-OMat) gave DFT its first guess, and found no other low minimum by pushing the atoms around this vacancy."]}, "run_times": {"this_property": ["The learned potential PET-OMat, relaxations of a supercell with a vacancy (59 atoms, 1 defect position): 30 s on 16 vCPUs (AMD EPYC).", "r²SCAN+U relaxation in a fixed cell, 4 runs (6 k-points, spin-polarised): from 4.3 min (60 atoms, 4 steps) to 8.4 min (59 atoms, 6 steps) on 16 vCPUs (AMD EPYC), summing to 25 min.", "r²SCAN+U single point, 2 runs (10 atoms, spin-polarised): 15 s (36 k-points) and 33 s (162 k-points) on 4 vCPUs (AMD EPYC).", "r²SCAN+U single point (59 atoms, 3×3×3 k-mesh, spin-polarised): 8.0 min on 16 vCPUs (Intel Xeon).", "Together these used 8.9 vCPU-hours.", "Its runs, timed or not, include those on the perfect crystal, but not any shared ones behind its element's energy."]}}